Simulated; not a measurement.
{"material": "amorphous SiO₂/largely crystalline HfO₂ with an oxide layer of 75% Mo and 25% Pb", "family": "dipole layers between amorphous silica and largely crystalline hafnia", "design": {"dopant": "Mo", "codopant": "Pb", "share": 25}, "added_cations_1e14_per_cm2": {"Mo": 5.44, "Pb": 1.81}, "method": "Learned potentials made this structure. NEP89 quenched the two films, and PET-MAD relaxed them, and then, with every mass set to 25 u, melted the middle of the stack at 5000 K, held it at 3200 K for 4.5 ps, cooled it to 1400 K in 9 ps and then to 100 K, and relaxed it. r²SCAN at 500 eV (PAW, Γ point, dipole correction) then relaxed it for up to 12 steps, towards 0.12 eV/Å. Atoms tagged 0 stayed where the potentials put them, and those tagged 2 moved as one body. The undoped stacks' and crystalline oxides' values were calculated beforehand in the DFT code, with the same PAW files. A threshold shift is the vacuum step of a blank, which is the same stack with a layer of HfO₂, less this stack's.", "check_against_measurements": "This method missed its check: for six elements, differences between mean shifts were 0.32 V off, where 0.25 was allowed and predicting no change gives 0.44. That supports a large change's direction, and not its size. The other quantities are unchecked. No measured shift was compared for Mo. No measured shift was compared for Pb.", "limits": "There is no silicon channel, gate metal or fixed charge, and the layer was put at the interface by hand. The potentials have no explicit long-range electrostatics. PET-MAD's energies favour large dipoles more than r²SCAN's do, so it probably exaggerates differences between layers. The slab's free faces can set its gap. The melt's height is fixed by an assumed volume for each oxide, which the added thickness mostly repeats.", "note": "This is one small glass. Its step scatters from glass to glass by 0.6 to 1.2 V, depending on the layer, so only the mean of many is a prediction. A state's shares are as the DFT code divides it among the atoms, and another division would give other shares.", "zero_of_the_shifts": "The blank only adds HfO₂ to HfO₂, which should shift nothing, yet its vacuum step lies 0.26 ± 0.05 V from that of the stack with no layer, for an unknown cause. So the zero of these shifts is unsure by about that much, and those from the blank were mostly more negative than the measured ones.", "threshold_shift_of_all_cells_V": {"mean": -0.467, "standard_error": 0.072, "cells": 124, "mean_from_the_stack_with_no_layer": -0.209}, "r2SCAN": {"vacuum_step_hafnia_less_silica_eV": -1.636, "slab_gap_eV": 1.695, "highest_filled_state_shares": {"O": 0.79, "Si": 0.03, "Hf": 0.0, "Mo": 0.0, "Pb": 0.18}, "lowest_empty_state_shares": {"O": 0.36, "Si": 0.0, "Hf": 0.04, "Mo": 0.59, "Pb": 0.0}, "threshold_shift_V": -0.26, "largest_force_left_eV_per_angstrom": 0.103, "dopants": {"Mo": {"effective_coordination_number": 4.53, "oxygen_bond_angstrom": 1.827, "share_of_its_oxygens_on_Si": 0.15, "share_of_its_oxygens_on_Hf": 0.5}, "Pb": {"effective_coordination_number": 3.45, "oxygen_bond_angstrom": 2.29, "share_of_its_oxygens_on_Si": 0.43, "share_of_its_oxygens_on_Hf": 0.43}}, "Si_O_Si_bridges": 43, "oxygens_on_one_Si": 10, "O_O_bonds": 0}, "structure_from_the_learned_potentials": {"cell_angstrom": [10.5, 10.5, 31.0], "elements": "O O O O Si Si O Si Si Si Si O O Si O O O O Si O O O Si O O O Si Si O Si Si Si Si O O O O Si O O O Si O Si O O O O Si O O O O O O Si Si O Si O O O O O Si O O O O Si O O Hf O O O O O O O O O O O O O O Hf O Hf O Hf O O Hf O O O O O Hf Hf O Hf O O O O O Hf O Hf Hf Hf O Hf O Hf O Hf O O O O O O Hf Hf Hf O Hf O O O Hf Hf Hf O O O O Hf Hf O O Mo O Pb Pb O O O O O O O Mo Mo O O O Mo Mo O O Mo O O O O O O", "tags": "1110011010111111010010010010010001010111011110111000001101001110101001011121111211222112221122121211212122222221122212121212111222121121211211121111111111111111111111111111", "positions_angstrom": [[2.008, 3.544, 13.647], [9.392, 7.622, 11.553], [4.185, 4.376, 14.906], [1.158, 9.436, 7.511], [10.282, 9.322, 8.317], [5.622, 8.436, 15.06], [2.71, 0.363, 13.329], [3.871, 9.848, 6.825], [2.744, 4.824, 14.302], [7.702, 5.45, 6.777], [3.974, 0.12, 9.718], [4.648, 6.542, 11.382], [1.117, 6.82, 10.569], [6.855, 10.031, 13.096], [3.662, 8.583, 12.613], [3.028, 6.054, 13.293], [6.388, 6.367, 6.577], [1.565, 5.67, 18.073], [8.786, 3.986, 9.17], [4.925, 8.612, 6.655], [10.194, 4.743, 9.439], [4.45, 1.598, 9.147], [5.206, 7.167, 7.338], [1.362, 4.196, 11.287], [5.641, 7.363, 8.903], [8.546, 9.056, 5.737], [4.202, 7.079, 12.826], [4.771, 2.083, 7.633], [7.656, 3.997, 6.042], [1.106, 5.238, 10.071], [1.164, 9.407, 5.899], [3.706, 4.853, 8.233], [9.131, 0.048, 6.14], [4.932, 4.952, 9.378], [3.899, 6.18, 7.298], [8.17, 3.364, 10.529], [9.299, 10.493, 7.77], [0.944, 3.174, 12.478], [5.346, 0.153, 12.965], [5.344, 7.184, 14.008], [9.624, 7.906, 7.857], [7.876, 7.887, 10.983], [0.99, 9.257, 12.114], [1.775, 0.205, 12.008], [5.263, 9.936, 10.325], [0.422, 7.996, 5.491], [2.695, 0.278, 10.687], [7.108, 6.439, 10.772], [5.606, 6.282, 10.11], [3.931, 3.467, 7.402], [6.352, 2.299, 7.501], [4.395, 0.877, 6.59], [0.125, 0.099, 5.434], [2.744, 9.601, 5.64], [1.454, 0.986, 15.902], [2.044, 6.412, 16.73], [9.46, 7.758, 6.221], [7.107, 8.778, 12.109], [7.792, 2.586, 6.848], [8.871, 6.288, 6.001], [0.903, 1.592, 12.028], [7.944, 8.788, 9.669], [5.827, 7.955, 16.566], [8.246, 1.367, 5.858], [3.99, 9.92, 13.495], [8.867, 2.793, 8.059], [1.815, 5.368, 15.511], [2.251, 5.004, 8.932], [7.91, 5.144, 8.382], [0.321, 8.195, 11.048], [3.472, 9.816, 8.413], [0.147, 9.292, 9.856], [8.202, 2.708, 12.385], [0.035, 8.44, 19.532], [1.474, 9.464, 25.564], [8.154, 0.966, 15.779], [0.703, 3.938, 19.859], [6.893, 4.368, 16.081], [5.719, 6.14, 21.416], [6.716, 5.965, 25.566], [3.164, 9.491, 21.88], [1.976, 2.259, 18.376], [1.788, 7.713, 23.747], [9.532, 9.468, 25.514], [9.528, 5.973, 25.521], [9.955, 1.907, 17.716], [6.53, 6.112, 18.217], [5.569, 0.716, 25.135], [4.319, 4.223, 23.554], [8.161, 5.969, 24.044], [2.636, 7.705, 20.167], [4.35, 7.735, 21.389], [4.318, 0.716, 23.549], [7.044, 4.218, 23.751], [7.279, 5.784, 20.146], [7.043, 0.717, 23.75], [3.22, 5.856, 21.86], [4.274, 5.976, 25.512], [8.494, 5.869, 21.872], [5.264, 8.312, 19.347], [5.573, 4.217, 25.138], [4.596, 0.686, 21.49], [7.043, 7.718, 23.753], [4.647, 4.222, 21.443], [1.792, 0.716, 23.746], [9.571, 0.717, 23.56], [9.53, 2.467, 25.515], [6.717, 9.468, 25.566], [1.789, 4.22, 23.741], [2.906, 9.465, 24.03], [4.276, 9.468, 25.503], [9.772, 0.688, 21.49], [1.761, 9.508, 20.201], [0.326, 0.715, 25.141], [9.57, 4.22, 23.561], [5.568, 7.717, 25.139], [6.038, 4.121, 19.959], [0.327, 4.216, 25.142], [6.744, 3.576, 13.332], [0.324, 7.714, 25.145], [0.43, 9.466, 21.759], [1.473, 5.962, 25.565], [8.404, 9.537, 21.871], [1.473, 2.469, 25.558], [5.695, 2.455, 21.787], [8.589, 4.184, 19.847], [7.13, 2.419, 20.214], [2.909, 5.967, 24.033], [8.159, 9.467, 24.042], [4.276, 2.468, 25.503], [9.865, 4.255, 21.449], [6.717, 2.467, 25.562], [5.657, 9.365, 21.596], [2.019, 9.915, 18.163], [8.161, 2.467, 24.041], [9.674, 7.806, 21.324], [2.908, 2.469, 24.028], [3.161, 2.452, 21.921], [8.444, 0.709, 19.989], [9.571, 7.714, 23.56], [0.423, 6.085, 21.211], [2.079, 5.7, 20.01], [7.09, 9.604, 20.107], [4.318, 7.716, 23.551], [7.387, 9.868, 18.052], [5.87, 3.584, 14.979], [6.892, 9.327, 14.562], [9.902, 4.234, 17.755], [7.181, 0.27, 9.805], [0.952, 7.63, 16.554], [9.986, 10.056, 17.55], [3.146, 3.874, 20.032], [8.728, 8.118, 16.352], [4.295, 9.396, 14.997], [0.631, 0.877, 19.945], [7.395, 2.231, 18.128], [5.058, 7.058, 18.043], [1.922, 2.371, 20.352], [7.949, 7.73, 20.141], [0.632, 2.46, 21.754], [4.055, 6.013, 19.097], [8.309, 0.822, 17.451], [1.075, 0.824, 17.524], [3.052, 0.823, 20.151], [3.558, 6.945, 16.779], [9.925, 8.035, 17.522], [7.844, 0.761, 12.656], [5.625, 2.008, 15.508], [9.388, 6.535, 18.299], [9.911, 3.413, 12.965], [5.881, 0.796, 19.929], [8.508, 2.507, 21.859]]}, "structure_after_r2SCAN": {"cell_angstrom": [10.5, 10.5, 31.0], "elements": "O O O O Si Si O Si Si Si Si O O Si O O O O Si O O O Si O O O Si Si O Si Si Si Si O O O O Si O O O Si O Si O O O O Si O O O O O O Si Si O Si O O O O O Si O O O O Si O O Hf O O O O O O O O O O O O O O Hf O Hf O Hf O O Hf O O O O O Hf Hf O Hf O O O O O Hf O Hf Hf Hf O Hf O Hf O Hf O O O O O O Hf Hf Hf O Hf O O O Hf Hf Hf O O O O Hf Hf O O Mo O Pb Pb O O O O O O O Mo Mo O O O Mo Mo O O Mo O O O O O O", "tags": "1110011010111111010010010010010001010111011110111000001101001110101001011121111211222112221122121211212122222221122212121212111222121121211211121111111111111111111111111111", "positions_angstrom": [[1.981, 3.486, 13.7], [9.421, 7.602, 11.555], [4.258, 4.04, 14.905], [1.158, 9.436, 7.511], [10.282, 9.322, 8.317], [5.752, 8.304, 15.161], [2.762, 0.217, 13.42], [3.871, 9.848, 6.825], [2.852, 4.66, 14.383], [7.702, 5.45, 6.777], [4.022, 0.104, 9.714], [4.744, 6.488, 11.441], [1.132, 6.776, 10.582], [6.894, 9.919, 13.14], [3.702, 8.43, 12.757], [3.18, 5.877, 13.381], [6.388, 6.367, 6.577], [1.911, 5.412, 18.265], [8.786, 3.986, 9.17], [4.925, 8.612, 6.655], [10.201, 4.714, 9.457], [4.45, 1.598, 9.147], [5.206, 7.167, 7.338], [1.385, 4.141, 11.294], [5.641, 7.363, 8.903], [8.546, 9.056, 5.737], [4.314, 6.948, 12.92], [4.771, 2.083, 7.633], [7.656, 3.997, 6.042], [1.117, 5.2, 10.086], [1.164, 9.407, 5.899], [3.706, 4.853, 8.233], [9.131, 0.048, 6.14], [4.931, 4.954, 9.377], [3.899, 6.18, 7.298], [8.163, 3.354, 10.529], [9.299, 10.493, 7.77], [0.983, 3.109, 12.482], [5.374, 0.012, 13.041], [5.455, 7.056, 14.106], [9.624, 7.906, 7.857], [7.906, 7.85, 10.984], [1.05, 9.198, 12.112], [1.868, 0.126, 12.062], [5.331, 9.935, 10.295], [0.422, 7.996, 5.491], [2.802, 0.208, 10.756], [7.154, 6.407, 10.725], [5.632, 6.271, 10.107], [3.931, 3.467, 7.402], [6.352, 2.299, 7.501], [4.395, 0.877, 6.59], [0.125, 0.099, 5.434], [2.744, 9.601, 5.64], [1.866, 0.82, 16.165], [2.346, 6.201, 16.926], [9.46, 7.758, 6.221], [7.108, 8.679, 12.134], [7.792, 2.586, 6.848], [8.871, 6.288, 6.001], [1.02, 1.527, 12.058], [7.982, 8.787, 9.697], [6.048, 7.816, 16.669], [8.246, 1.367, 5.858], [4.042, 9.773, 13.618], [8.867, 2.793, 8.059], [2.043, 5.218, 15.671], [2.251, 5.004, 8.932], [7.91, 5.144, 8.382], [0.352, 8.163, 11.043], [3.472, 9.816, 8.413], [0.17, 9.265, 9.855], [8.23, 2.613, 12.357], [0.344, 8.266, 19.768], [1.838, 9.241, 25.789], [8.465, 0.71, 16.008], [1.066, 3.722, 20.11], [6.851, 4.128, 16.28], [6.076, 5.94, 21.602], [7.081, 5.743, 25.792], [3.519, 9.263, 22.11], [2.323, 2.038, 18.637], [2.153, 7.49, 23.972], [9.896, 9.246, 25.739], [9.892, 5.75, 25.746], [10.289, 1.685, 17.944], [6.89, 5.989, 18.394], [5.933, 0.493, 25.36], [4.683, 4.0, 23.779], [8.525, 5.746, 24.27], [2.977, 7.488, 20.387], [4.7, 7.514, 21.595], [4.683, 0.493, 23.774], [7.408, 3.995, 23.976], [7.627, 5.571, 20.313], [7.408, 0.494, 23.976], [3.58, 5.644, 22.076], [4.639, 5.753, 25.737], [8.831, 5.642, 22.084], [5.571, 8.149, 19.514], [5.937, 3.994, 25.364], [4.947, 0.456, 21.708], [7.407, 7.495, 23.978], [5.008, 4.028, 21.654], [2.156, 0.493, 23.972], [9.935, 0.494, 23.786], [9.895, 2.244, 25.741], [7.082, 9.245, 25.792], [2.153, 3.997, 23.966], [3.271, 9.242, 24.256], [4.64, 9.246, 25.729], [10.116, 0.462, 21.716], [2.108, 9.296, 20.437], [0.69, 0.492, 25.367], [9.934, 3.997, 23.787], [5.932, 7.494, 25.364], [6.387, 3.914, 20.164], [0.691, 3.993, 25.368], [6.877, 3.431, 13.464], [0.688, 7.492, 25.37], [0.781, 9.239, 22.002], [1.837, 5.739, 25.79], [8.75, 9.319, 22.099], [1.838, 2.246, 25.783], [6.04, 2.246, 21.993], [8.937, 3.958, 20.059], [7.472, 2.202, 20.428], [3.273, 5.744, 24.259], [8.523, 9.245, 24.268], [4.64, 2.245, 25.728], [10.202, 4.047, 21.667], [7.082, 2.244, 25.788], [6.006, 9.13, 21.815], [2.369, 9.705, 18.398], [8.525, 2.244, 24.266], [10.018, 7.585, 21.544], [3.272, 2.246, 24.254], [3.507, 2.232, 22.146], [8.792, 0.492, 20.215], [9.935, 7.491, 23.786], [0.767, 5.877, 21.413], [2.436, 5.478, 20.205], [7.439, 9.381, 20.329], [4.682, 7.493, 23.776], [7.781, 9.609, 18.287], [5.958, 3.315, 15.092], [6.991, 9.217, 14.61], [10.297, 4.01, 17.966], [7.242, 0.268, 9.824], [1.263, 7.437, 16.823], [10.358, 9.841, 17.701], [3.501, 3.671, 20.278], [9.035, 7.872, 16.57], [4.409, 9.251, 15.114], [0.984, 0.662, 20.198], [7.703, 1.981, 18.341], [5.39, 6.896, 18.202], [2.27, 2.156, 20.622], [8.286, 7.512, 20.372], [0.975, 2.242, 22.005], [4.411, 5.832, 19.268], [8.656, 0.597, 17.672], [1.441, 0.623, 17.771], [3.395, 0.592, 20.396], [3.86, 6.716, 16.959], [10.217, 7.838, 17.754], [7.86, 0.666, 12.664], [5.802, 1.713, 15.584], [9.753, 6.31, 18.538], [9.934, 3.293, 12.945], [6.235, 0.567, 20.162], [8.852, 2.29, 22.083]]}, "run_times": ["melt and quench of 2 cells with the learned potential PET-MAD, 64 runs (172 atoms): 2,298 to 9,386 s each on 4 vCPUs (AMD EPYC, Intel Xeon).", "r²SCAN relaxation, 128 runs (172 atoms): 112 to 1,208 s each on 16 vCPUs (AMD EPYC, Intel Xeon).", "HSE06 single point, 4 runs (172 atoms): 526 to 946 s each on 16 vCPUs (AMD EPYC, Intel Xeon)."]}